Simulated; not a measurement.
{"formula": "Ag(BF4)2", "space_group": "C2/m", "property": "relaxed structure and formation energy", "method": {"name": "r²SCAN+rVV10", "program": "dft", "known_error": "On layered crystals in our tests, it missed measured formation enthalpies by 0.08 eV per atom and volumes by 1.9% on average; but in 131 F-rich crystals, r²SCAN+rVV10, mostly without a U, made every volume smaller than the measured one, by 6% on average. Its competing phases and elements may have used any of our builds. Put on one zero, their energies agreed within 0.13 meV per atom in nine of ten, but about one magnetic run in fifty ended in another state."}, "notes": ["A learned potential took the relaxation's first steps, and DFT finished it. No distortion of lower symmetry was looked for, except any that an order of spins or orbitals brings, so the crystal may be unstable against one.", "The hull is built from a list of measured and predicted phases of these elements, in the same method. Most of those were relaxed by a learned potential and then loosely by DFT, which in a few left the potential's cell as it was.", "In our tests the cohesive energies of 22 transition metals missed by 0.4 eV per atom on average, and a compound carries its elements' errors in proportion.", "A label such as F1 counts that element's sites, in the structure's order.", "The formation energy is relative to fcc Ag, α-rhombohedral B and F₂ molecules.", "Our list of phases has no other structure of this formula, so none was compared.", "Without a U, the gap in r²SCAN+rVV10 of a compound with moments on an open d shell can be several times too narrow.", "r²SCAN+rVV10 can choose the wrong magnetic order, or give one to a crystal that really has none."], "caution": "Some of these results are doubtful; see the notes after them.", "values": {"formation_energy_eV_per_atom": -2.577, "energy_above_hull_meV_per_atom": 11, "cohesive_energy_eV_per_atom": 4.66, "band_gap_eV": 1.05, "gap_is_direct": false, "least_direct_gap_eV": 1.11, "density_g_per_cm3": 3.81, "volume_Å3_per_atom": 11.15, "magnetic_order": "ferromagnetic", "kind_of_order_is_decided_in_this_method": false, "net_moment_μB_per_formula_unit": 1.0, "dimensions_of_bonding": 2, "is_polar": false, "nearest_neighbours_Å": {"B–F": 1.35, "Ag–F": 2.07}, "neighbours": {"Ag": "6 F (2 at 2.07 and 4 at 2.31 Å) [AgF₆ octahedron, uneven bonds, angles 76 to 104°]", "B": "4 F (1 at 1.35, 2 at 1.39 and 1 at 1.50 Å)", "F1": "1 B at 1.50 Å and 1 Ag at 2.07 Å (B–F–Ag 131°)", "F2": "1 B at 1.35 Å", "F3": "1 B at 1.39 Å and 1 Ag at 2.31 Å (B–F–Ag 166°)"}, "lowest_mixture_of_other_formulas": [{"formula": "Ag(BF4)F", "space_group": "P4/n", "share_of_atoms": 0.636, "formation_energy_eV_per_atom": -2.343, "structure_is_from": "the Materials Project"}, {"formula": "BF3", "space_group": "P2_1/c", "share_of_atoms": 0.364, "formation_energy_eV_per_atom": -3.015, "structure_is_from": "the Materials Project"}], "energy_above_that_mixture_meV_per_atom": 11}, "structure": {"cell": {"a": 8.706, "b": 5.93, "c": 4.756, "beta": 92.8}, "sites": [["Ag", "2a", 0, 0, 0], ["B", "4i", 0.3182, 0, 0.671], ["F", "4i", 0.1465, 0, 0.67], ["F", "4i", 0.3519, 0, 0.3964], ["F", "8j", 0.1334, 0.3076, 0.1838]], "relaxed_in": "r²SCAN+rVV10", "before_relaxation": {"source": "a calculated one from the Alexandria database", "space_group": "C2/m", "cell": {"a": 8.772, "b": 6.065, "c": 6.152, "beta": 105.05}, "sites": [["Ag", "2a", 0, 0, 0], ["B", "4i", 0.2797, 0, 0.7342], ["F", "4i", 0.1072, 0, 0.7264], ["F", "4i", 0.2893, 0, 0.5167], ["F", "8j", 0.156, 0.3102, 0.1437]]}}, "notes_on_the_results": {"notes": ["The lowest orders that were compared lie within 1 meV per magnetic atom of each other, so in this method the crystal would order only below about 10 K, if at all, unless other pairs of spins couple more strongly.", "In a separate calculation of its elastic constants at 0 K, a strain lowered the structure's energy, so it came out mechanically unstable. These values are for it undistorted.", "The crystal's relaxation moved far from the starting structure.", "Through its 6 F, Ag shares corners with 6 B. Through its 4 F, B shares corners with 3 Ag.", "The strongest bonds, judged by their lengths, form layers, and the shortest contact between those is F–F at 2.72 Å.", "The magnetic order is undecided, since the lowest states are too close to rank with confidence.", "The gap depends on the order: in r²SCAN+rVV10 and on the same k-points, another state, with opposed spins and no net moment, has a gap that is 0.16 eV wider.", "The band gap is indirect, from the zone-boundary point k = (1, 0, 0) to a point near k = (0.71, 0, −0.43). Both edges of the gap belong to the minority spin. The least direct gap within one spin lies at the zone-boundary point k = (1, 0, 0). Here k is in the reciprocal axes of the conventional cell."]}, "run_times": {"relaxation_and_ground_state": ["The learned potential PET-MAD, first guess at the structure, which DFT may not use (11 atoms): 12 s on 4 vCPUs (AMD EPYC).", "r²SCAN+rVV10 single point, 6 runs (11 atoms): from 6 s (96 k-points, spin-polarised, light settings) to 10 s (80 k-points, spin-polarised, light settings) on 4 vCPUs (AMD EPYC), summing to 49 s.", "r²SCAN+rVV10 single point, 12 runs (spin-polarised, light settings): from 5 s (22 atoms, 45 k-points) to 11 s (22 atoms, 108 k-points) on 16 vCPUs (AMD EPYC), summing to 90 s.", "r²SCAN+rVV10 relaxation, 5 runs (spin-polarised): from 6 s (11 atoms, 80 k-points, 2 steps) to 41 s (22 atoms, 192 k-points, 2 steps) on 16 vCPUs (AMD EPYC), summing to 89 s.", "r²SCAN+rVV10 single point with band energies, 3 runs (11 atoms, 384 k-points, spin-polarised): from 11 s (bands at 10 k-points) to 20 s (bands at 118 k-points) on 16 vCPUs (AMD EPYC), summing to 44 s.", "Together these used 64 vCPU-minutes."]}}